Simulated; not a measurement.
{"formula": "SnO2", "space_group": "P4_2/mnm", "property": "a dopant's or impurity's charge states, levels and formation energy", "of": {"defect": "Pb on Sn's site"}, "series": ["Guests on Sn's site in SnO2 (P4_2/mnm)", "Pb on Sn's site in different crystals"], "results": {"r²SCAN": {"method": {"name": "r²SCAN supercell at one k-point, searched from several starting structures in PBEsol, corrected for its size, and set against HSE06's band edges, with the energies of the states that are stable or nearly so from a larger supercell of 144 atoms", "program": "VASP 6.6.1 for the supercells and the alignment of the band edges, and our DFT code for the host's permittivities, gap in HSE06 and competing phases, with our own scripts for the search, the relaxations and the size correction", "known_error": "As it's run here, against 16 measured levels of s and p elements on a site (12 in Si or Ge), this method was 0.09 eV off on average, or 7% of the gap (34% at worst), where guessing mid-gap is 31% off. That passed our mark. It gave no value for 2 more. The tests of the method as it's run here weren't blind: the calculation, and our rules for which values count, were refined after results on those cases had been seen, though nothing was fitted to them. Formation energies were checked only for 8 interstitial 3d metals in Si, and were 0.43 eV (16%) from measured ones on average, and mostly too low.", "formation_energies": "They are VASP's, all lowered by 0.03 eV, which is our DFT code's difference from it on single points at a charge of 0, each with its own elements. That is because VASP's PAW files here are lighter."}, "values": {"host_band_gap_in_HSE06_eV": 2.85, "stable_charges": [0], "transition_levels": [], "formation_energy_with_fermi_level_at_valence_band_top_eV": {"0": 0.98}, "formation_energy_with_fermi_level_in_mid_gap_eV": 0.98, "growth_for_these_energies": {"favours_the_defect": "most", "chemical_potentials_from_elements_at_0_K_eV": {"Pb": -1.48, "Sn": -3.41}, "in_equilibrium_with": ["O₂ gas at 1000 K and 1 bar", "solid Pb₂SnO₄ from the Materials Project"]}}, "bader_charges": {"method": "Bader's partition of r²SCAN's density in our DFT code, on VASP's structures and spins, in units of e. They are usually much smaller than formal charges.", "by_the_cell's_charge": {"0": {"guest": 2.26, "atom_that_it_replaces": 2.63, "nearest_neighbours": [{"element": "O", "count": 6, "mean_charge": -1.26, "in_the_perfect_crystal": -1.31}]}}}, "second_code": {"method": "Our DFT code repeated the stable states in r²SCAN as single points on VASP's structures and spins, with its own PAW files and its own energies of the elements. It then searched each for a lower electronic state, with the spin free and the atoms held. The structures, the band edges, any change in a larger supercell and any hydrogen-like estimate are taken from the first calculation, so those aren't checked. For a localised carrier only the closed shell at its structure was repeated, since its energy is taken from that.", "formation_energy_from_the_elements_in_mid_gap": {"VASP_eV": 2.94, "dft_eV": 2.91, "difference_as_percent": -1.0}, "search_by_charge": {"0": "It found no state more than 0.05 eV lower."}}}, "HSE06": {"method": {"name": "HSE06 supercell at one k-point, with the atoms relaxed from where r²SCAN left them after a search in PBEsol, and corrected for its size, with r²SCAN's changes of energy in a larger supercell of 144 atoms", "program": "Our DFT code, after the semilocal runs in VASP 6.6.1, with our own scripts for the search, the relaxations and the size correction", "known_error": "As it's run here, against 18 measured levels of s and p elements on a site (13 in Si or Ge), this method was 0.08 eV off on average, or 9% of the gap (36% at worst), and mostly too high, where guessing mid-gap is 32% off. That passed our mark. The tests of the method as it's run here weren't blind: the calculation, and our rules for which values count, were refined after results on those cases had been seen, though nothing was fitted to them."}, "values": {"host_band_gap_eV": 2.86, "stable_charges": [0], "further_charges_may_be_stable": true, "transition_levels": []}}, "DD-RSH-CAM": {"method": {"name": "DD-RSH-CAM supercell at one k-point, with the atoms relaxed from where r²SCAN left them after a search in PBEsol, and corrected for its size, with r²SCAN's changes of energy in a larger supercell of 144 atoms", "program": "Our DFT code, after the semilocal runs in VASP 6.6.1, with our own scripts for the search, the relaxations and the size correction", "known_error": "As it's run here, against 16 measured levels of s and p elements on a site (13 in Si or Ge), this method was 0.10 eV off on average, or 10% of the gap (42% at worst), and mostly too high, where guessing mid-gap is 31% off. That passed our mark. It gave no value for 2 more. The tests of the method as it's run here weren't blind: the calculation, and our rules for which values count, were refined after results on those cases had been seen, though nothing was fitted to them."}, "values": {"host_band_gap_eV": 4.14, "stable_charges": null, "transition_levels": [{"charges": "+1/0", "above_valence_band_eV": null, "below_conduction_band_eV": null}]}}}, "agreement": "The functionals r²SCAN and HSE06 agree that this defect stays neutral, with no donor or acceptor level. Further charges may be stable in HSE06. The defect has no settled list of charges in DD-RSH-CAM. No level has a value in two of them. Levels that aren't settled in DD-RSH-CAM are left out of this comparison, and may differ more. These results aren't independent: the hybrids start from r²SCAN's structures and spins, or from each other's, and try no other charge, and r²SCAN takes HSE06's band edges.", "formation_energy_from_the_elements_in_mid_gap": {"about": "The guest comes from its element at 0 K, and any atom that it replaces returns to its own, so no compound limits their chemical potentials. The Fermi level is in the middle of HSE06's gap, and each method has its own lowest charge there. The elements have r²SCAN's structures and magnetic orders in each method, but for weak moments and moves worth under 0.05 eV, and any change that r²SCAN found in a larger supercell is added in each. Unless it's noted otherwise, the r²SCAN and rev-vdW-DF2 values are VASP's, shifted by our DFT code's difference from it on single points in r²SCAN. The HSE06 value comes from the same code and supercells as its levels, with no dispersion forces. The rev-vdW-DF2 value comes from single points in VASP on r²SCAN's structures and spins, at each charge within 0.5 eV of the lowest in r²SCAN. HSE06's and rev-vdW-DF2's formation energies haven't been checked against measurements.", "r²SCAN": {"program": "VASP, shifted towards our DFT code", "charge": 0, "energy_eV": 2.91}, "HSE06": {"program": "our DFT code", "charge": 0, "energy_eV": 2.95, "by_charge_with_fermi_level_at_valence_band_top_eV": {"0": 2.95}}, "rev-vdW-DF2": {"program": "VASP, shifted towards our DFT code", "charge": 0, "energy_eV": 2.91}, "agreement": {"on_the_sign": "they agree", "spread_eV": 0.04, "spread_as_percent_of_the_mean_size": 1}}, "explaining_quantities": {"about": "These are for the first supercell, and the charges that came out stable, except those whose energy is only an estimate. Each functional relaxes from the last one's structure, and stops once it's predicted to gain under 8 meV more (16 in r²SCAN, after its first step), so distances may be a few hundredths of an Å off its own minimum, or still the last one's. One k-point can split bonds that should be equal, by as much as 6% for a soft centre in a narrow gap, and so a splitting of that size doesn't show a real distortion. A guest's move off its site may be false too. Orbitals are Kohn–Sham ones at the supercell's one k-point, which misses the band edges, and count from that functional's own valence-band top with no correction for the cell's charge, so they aren't transition levels. The nearest atoms needn't all be bonded.", "host_band_edges_on_r²SCAN's_structure_with_the_mean_potentials_aligned": {"r²SCAN": {"valence_band_top_eV": 0.0, "conduction_band_bottom_eV": 1.8}, "HSE06": {"valence_band_top_eV": -0.92, "conduction_band_bottom_eV": 1.93}}, "host_static_permittivity_in_r²SCAN_principal_values": [9.6, 12.0, 12.0], "r²SCAN": {"moments_and_shares": "within VASP's atomic spheres", "nearest_atoms_of_the_replaced_atom_Å": {"O": [2.06, 2.06, 2.07, 2.07, 2.07, 2.07]}, "by_charge": {"+1": {"is_settled": false, "nearest_atoms_Å": {"O": [2.09, 2.14, 2.14, 2.14, 2.14, 2.22]}, "guest_off_its_site_Å": 0.08, "largest_move_of_a_host_atom_Å": 0.12, "percent_of_the_trapped_carrier_on_the_guest": 0}, "0": {"no_atom_moved_in_this_functional": true, "nearest_atoms_Å": {"O": [2.13, 2.13, 2.15, 2.15, 2.15, 2.15]}, "guest_off_its_site_Å": 0.0, "largest_move_of_a_host_atom_Å": 0.09, "the_cell's_moment_μB": 0, "highest_filled_orbital": {"eV": -0.16, "percent_on_the_guest": 0}, "lowest_empty_orbital": {"eV": 2.57, "percent_on_the_guest": 12}}}}, "HSE06": {"moments_and_shares": "Hirshfeld's and Voronoi's, in our DFT code", "nearest_atoms_of_the_replaced_atom_Å": {"O": [2.06, 2.06, 2.06, 2.06, 2.06, 2.06]}, "by_charge": {"0": {"nearest_atoms_Å": {"O": [2.12, 2.12, 2.13, 2.13, 2.13, 2.13]}, "guest_off_its_site_Å": 0.0, "largest_move_of_a_host_atom_Å": 0.07, "the_cell's_moment_μB": 0, "highest_filled_orbital": {"eV": -0.17, "percent_on_the_guest": 0}, "lowest_empty_orbital": {"eV": 3.72, "percent_on_the_guest": 7}}}}, "DD-RSH-CAM": {"moments_and_shares": "Hirshfeld's and Voronoi's, in our DFT code", "nearest_atoms_of_the_replaced_atom_Å": {"O": [2.06, 2.06, 2.06, 2.06, 2.07, 2.07]}, "by_charge": {"+2": {"is_settled": false, "nearest_atoms_Å": {"O": [2.02, 2.03, 2.08, 2.13, 2.15, 2.38]}, "guest_off_its_site_Å": 0.37, "largest_move_of_a_host_atom_Å": 1.17, "the_cell's_moment_μB": 0, "highest_filled_orbital": {"eV": -0.18, "percent_on_the_guest": 0}, "lowest_empty_orbital": {"eV": 4.81, "percent_on_the_guest": 10}}, "+1": {"is_settled": false, "nearest_atoms_Å": {"O": [2.05, 2.12, 2.12, 2.12, 2.12, 2.28]}, "guest_off_its_site_Å": 0.17, "largest_move_of_a_host_atom_Å": 0.15, "the_cell's_moment_μB": 1, "moment_on_the_guest_μB": 0.01, "highest_filled_orbital": {"eV": -0.21, "percent_on_the_guest": 0}, "lowest_empty_orbital": {"eV": 3.37, "percent_on_the_guest": 1}}, "0": {"is_settled": false, "nearest_atoms_Å": {"O": [2.12, 2.12, 2.13, 2.13, 2.13, 2.13]}, "guest_off_its_site_Å": 0.0, "largest_move_of_a_host_atom_Å": 0.07, "the_cell's_moment_μB": 0, "highest_filled_orbital": {"eV": -0.16, "percent_on_the_guest": 0}, "lowest_empty_orbital": {"eV": 5.08, "percent_on_the_guest": 6}}}}}, "structure": {"host": {"relaxed_in": "r²SCAN", "relaxed_by": "our DFT code", "cell": {"a": 4.759, "c": 3.201}, "sites": [["Sn", "2a", 0, 0, 0], ["O", "4f", 0.3059, 0.3059, 0]], "starting_structure": "a measured one from the Crystallography Open Database"}, "defect_in_r²SCAN": {"supercell_vectors_Å": [[9.519, 0.0, 0.0], [0.0, 9.519, 0.0], [0.0, 0.0, 9.603]], "the_16_nearest_atoms_from_the_guest_by_charge_Å": {"+1, not settled": [["O", 1.48, 1.48, 0.0], ["O", 0.86, -1.04, -1.67], ["O", 0.85, -1.05, 1.67], ["O", -1.04, 0.86, 1.67], ["O", -1.05, 0.85, -1.66], ["O", -1.57, -1.57, 0.0], ["Sn", -0.07, -0.07, 3.22], ["Sn", -0.07, -0.07, -3.22], ["O", 3.22, -1.49, 0.0], ["O", -1.49, 3.22, 0.0], ["O", 1.41, -3.37, 0.0], ["O", -3.37, 1.41, 0.0], ["Sn", 2.36, 2.36, 1.63], ["Sn", 2.36, 2.36, -1.63], ["O", 1.39, 1.39, 3.18], ["O", 1.39, 1.39, -3.18]], "0": [["O", 1.51, 1.51, 0.0], ["O", -1.5, -1.52, 0.0], ["O", 0.95, -0.95, 1.68], ["O", 0.95, -0.95, -1.68], ["O", -0.96, 0.95, 1.68], ["O", -0.95, 0.95, -1.68], ["Sn", 0.0, 0.0, 3.22], ["Sn", 0.0, 0.0, -3.22], ["O", -1.45, 3.29, 0.0], ["O", -3.29, 1.45, 0.0], ["O", 1.45, -3.29, 0.0], ["O", 3.29, -1.45, 0.0], ["Sn", -2.39, 2.39, 1.61], ["Sn", 2.4, -2.4, -1.61], ["Sn", -2.4, 2.39, -1.61], ["Sn", 2.4, -2.4, 1.61]]}}}, "notes": {"on all the methods": ["Charges from +2 to −2 were calculated, in a supercell of 72 atoms whose images lie 9.5 Å apart. There, at one mean-value k-point, away from Γ, VASP relaxed 24 defect structures with PBEsol, and then, with r²SCAN, the best at each charge that the defect held. A relaxation stops, often at its first step in the second functional, once it is predicted to gain under 4 meV more in the first or 8 meV in the second (16 after its first step), and that gain is counted. One that runs out of steps may have up to 50 meV left. The size correction (after Kumagai and Oba) uses a static permittivity of 9.6 to 12.0 by axis. Of the structures in PBEsol, 4 began from random distortions, at a charge of 0. Where PBEsol left other forms near the best there, the lowest few were relaxed in r²SCAN too. Last, one in PBEsol began from the best structure of a nearby charge. That stage found no clearly lower state that is counted.", "Spin–orbit coupling is left out, and could move a level in the 6p shell of Pb by half an eV or more, though hardly one in its 6s shell.", "An electron that might trap itself beside it wasn't sought.", "Only the nearest neighbours are listed, so longer bonds may be left out.", "Every value leaves out spin–orbit coupling, which in r²SCAN hardly changes the host's gap.", "The host was relaxed with its symmetry kept. On a coarser k-mesh that both codes took, VASP's gap with the supercell's PAW files differs from our DFT code's in HSE06 by −0.016 eV (−0.5%), and in DD-RSH-CAM by −0.038 eV (−0.9%).", "DD-RSH-CAM's share of exact exchange comes from the electronic permittivity in r²SCAN, and wasn't made self-consistent. Fitted to the screening in the random-phase approximation on r²SCAN's bands, its inverse range is 1.46 Å⁻¹.", "The search can still miss a lower structure. In 91 settled defects of a random sample, twelve further random starting structures at each charge that they held lowered the least energy at some Fermi level by over 0.1 eV in 11, in r²SCAN's first supercell. The median of those falls was 0.4 eV (17% of the gap), and the largest 1.9 eV. Counting unstable charges too, 27 of 424 states fell by over 0.1 eV. This record's values include no such further random structures.", "To scale any error here, 0.1 eV is 3.5% of this crystal's gap in HSE06. The tests and other runs of ours that the methods' notes cite mostly used earlier builds of the programs."], "on r²SCAN": ["Aligned by the mean electrostatic potential, HSE06's valence-band top lies 0.92 eV below r²SCAN's, and its conduction-band bottom 0.13 eV above r²SCAN's, whose gap is 1.80 eV with the supercell's settings. Unless it is said below, a deep level stays put while those edges move, so its depth changes by that edge's shift.", "With r²SCAN, VASP also relaxed the states that are stable or nearly so in a larger supercell, of 144 atoms whose images lie 13.5 Å apart, and corrected them likewise. That changed their energies by +0.03 eV at +1 with the hole trapped, +0.05 eV at +1 with the hole trapped in another way and 0.00 eV at 0. The results include those changes, while the structures are the first cell's. Any other charge takes the change of the nearest one that was repeated without a trapped carrier. Counting from the valence-band top, the first cell alone gave (+1/0) at 0.05 eV. Not all of that is settled.", "At a charge of 0, it has 6 O at 2.15 Å, where Sn had 6 O at 2.06 Å. At a charge of +1 the defect has the localised hole. 56% of its orbital is on one O. The O's 2 bonds to Sn, of 2.04 Å, lengthen by 0.06 Å, and its bond to Pb, of 2.13 Å, lengthens by 0.08 Å.", "At a charge of +2 it or the atoms near it can rearrange, but the best such structure that was found misses being stable by 0.71 eV where it comes nearest: it has 6 O at 2.03 to 2.39 Å, where Sn had 6 O at 2.06 Å, and lies 0.4 Å off the site, and one O atom has moved 1.1 Å off its site, and two O have formed a bond of 1.54 Å.", "These further numbers aren't settled. The distortion that traps the hole costs 0.63 eV, so that its light would peak at 2.21 eV.", "A hole traps itself beside it by 0.01 eV, and in the perfect crystal by 0.19 eV, so the defect hardly binds it, and the energy and levels at a charge of +1 aren't counted.", "These numbers aren't settled, and are only for information. With the Fermi level at the valence-band top, the formation energy came out at 1.68 eV at a charge of +2 and 0.97 eV at +1. A localised carrier's energy is from an orbital of the distorted cell without it, and moves with its band edge from r²SCAN to HSE06. Counted from the valence-band top, the runs put the level (+1/0) at 0.01 eV.", "O₂ is taken as no richer than at 1000 K and 1 bar, and all else is at 0 K.", "In GaN, two holes that spread as far over their neighbours as this one still came out about 0.2 eV too deep, or 6% of its gap, in the larger supercell. HSE06 often makes so wide a gap too narrow, by a few tenths of an eV or, in the widest, by over 2 eV, so levels may lie further from one edge or both than is given, and one just inside the true gap may be missed. The edges' error also passes into the formation energies of charged states, and of those with a shallow or localised carrier.", "The chemical potentials rest on energies at 0 K in r²SCAN, by our DFT code, of the elements, the host and any competing phases, each relaxed within its symmetry and searched for lower magnetic states in small cells. Those phases were picked from lists of known and predicted crystals by earlier calculations and learned potentials' estimates, so one may have been missed. Unmeasured cells that seem to be only the host with a little of the guest weren't counted."], "on HSE06": ["Our DFT code then relaxed the perfect cell and three of the defect's structures in HSE06, on the same lattice. The perfect cell's atoms hardly moved. The valence-band top and the gap of 2.86 eV are HSE06's by our DFT code for the crystal's own cell, whose atoms were relaxed likewise, but on a k-mesh and with its symmetry kept. That widened the gap by 0.01 eV.", "The study in r²SCAN has these doubts. A hole traps itself beside it by 0.01 eV, and in the perfect crystal by 0.19 eV, so the defect hardly binds it, and the energy and levels at a charge of +1 aren't counted. The hybrid started only from its structures, so a level beside a charge of +1 isn't settled here either.", "At each structure's end our DFT code searched for a lower electronic state, with the net spin free. The atoms were held in that search, so it can miss a state that is lower only once they have moved. For the states that count it found none more than 0.03 eV lower.", "With r²SCAN, VASP also relaxed the states that are stable or nearly so in a larger supercell, of 144 atoms whose images lie 13.5 Å apart, and corrected them likewise. That changed their energies by +0.03 eV at +1 and 0.00 eV at 0. HSE06 wasn't run in that cell, and its energies at those charges are given the same changes. Any other charge takes the change of the nearest one that was repeated without a trapped carrier. Where its own hole is spread and not trapped, that state takes the change of the one without it.", "The defect is neutral at every Fermi level, with no level found in the gap. No positive state was found to be stable in the gap (though the crossing (+1/0) lies only 0.19 eV inside the valence band). No negative state was found to be stable in the gap.", "Counting from the valence-band top, the study from r²SCAN's energies, in HSE06's gap of 2.85 eV on r²SCAN's structure, has (+1/0) at 0.01 eV. That study's energy at a charge of +1 isn't plain r²SCAN's, whose self-interaction tends to spread a carrier. The trapped hole's energy is taken from its orbital, as calculated in the same structure without that carrier. Not all of that study's levels are settled.", "At a charge of 0, it has 6 O at 2.13 Å, where Sn had 6 O at 2.06 Å.", "At a charge of +2 it can rearrange, but the best such structure that was found misses being stable by 0.56 eV where it comes nearest: it has 6 O at 2.03 to 2.40 Å, where Sn had 6 O at 2.06 Å, and lies 0.4 Å off the site, and one O atom has moved 1.2 Å off its site, and two O have formed a bond of 1.48 Å.", "The defect's own relaxation in HSE06 gained 0.07 eV at +2, 0.10 eV at +1 and 0.01 eV at 0.", "HSE06 often makes so wide a gap too narrow, by a few tenths of an eV or, in the widest, by over 2 eV, so levels may lie further from one edge or both than is given, and one just inside the true gap may be missed."], "on DD-RSH-CAM": ["Our DFT code then relaxed the perfect cell and three of the defect's structures in DD-RSH-CAM, on the same lattice. The perfect cell's atoms moved by up to 0.01 Å, which gained 0.02 eV, and the defect's structures were given the same moves beforehand. The valence-band top and the gap of 4.14 eV are DD-RSH-CAM's by our DFT code for the crystal's own cell, whose atoms were relaxed likewise, but on a k-mesh and with its symmetry kept. That widened the gap by 0.02 eV. DD-RSH-CAM's share of exact exchange falls from 100% at short range to 24% at long range, which is the inverse of the crystal's electronic permittivity, and is half way between at 0.3 Å.", "The study in r²SCAN has these doubts. A hole traps itself beside it by 0.01 eV, and in the perfect crystal by 0.19 eV, so the defect hardly binds it, and the energy and levels at a charge of +1 aren't counted. The hybrid started only from its structures, so a level beside a charge of +1 isn't settled here either.", "At a charge of +2, some of the holes are in a bond between the host's own O atoms. In DD-RSH-CAM the lowest such bond that we found in the perfect crystal, calculated likewise, has its own level (+2/0) 0.72 eV above the valence-band top. The defect's state in DD-RSH-CAM lies 0.07 eV higher than it would with such holes in such bonds far away (by that bond's energy in the first supercell), so they are taken as the host's, and that method counts no charge from +2 up. Whether a charge more positive than +1 is stable isn't known.", "At each structure's end our DFT code searched for a lower electronic state, with the net spin free. The atoms were held in that search, so it can miss a state that is lower only once they have moved. For the states that count it found none more than 0.03 eV lower.", "With r²SCAN, VASP also relaxed the states that are stable or nearly so in a larger supercell, of 144 atoms whose images lie 13.5 Å apart, and corrected them likewise. That changed their energies by +0.03 eV at +1 and 0.00 eV at 0. DD-RSH-CAM wasn't run in that cell, and its energies at those charges are given the same changes. Any other charge takes the change of the nearest one that was repeated without a trapped carrier. Where its own hole is spread and not trapped, that state takes the change of the one without it.", "As the Fermi level rises through the gap, the defect's charge seems to go from +2 to +1, then 0. (+2/+1) isn't settled, and came out 0.36 eV above the valence-band top and 3.79 eV below the conduction-band bottom. (+1/0) isn't settled, and came out 1.03 eV above the valence-band top and 3.11 eV below the conduction-band bottom. No negative state was found to be stable in the gap.", "Counting from the valence-band top, the study from r²SCAN's energies, in HSE06's gap of 2.9 eV, has (+1/0) at 0.01 eV. That puts (+1/0) 2.84 eV below HSE06's conduction-band bottom. That study's energy at a charge of +1 isn't plain r²SCAN's, whose self-interaction tends to spread a carrier. The trapped hole's energy is taken from its orbital, as calculated in the same structure without that carrier. Not all of that study's levels are settled.", "At a charge of 0, it has 6 O at 2.13 Å, where Sn had 6 O at 2.06 Å. At a charge of +1, with one unpaired electron and 89% of the atoms' spin on one O, it has 6 O at 2.05 to 2.28 Å, where Sn had 6 O at 2.06 Å. At a charge of +2, it has 6 O at 2.02 to 2.38 Å, where Sn had 6 O at 2.06 Å, and lies 0.4 Å off the site, and one O atom has moved 1.2 Å off its site, and two O have formed a bond of 1.47 Å.", "The defect's own relaxation in DD-RSH-CAM gained 0.17 eV at +2, 0.21 eV at +1 and 0.02 eV at 0.", "The following capture's numbers are only for information, and aren't settled, since its level isn't. At a charge of +1 the defect can capture an electron from the conduction-band bottom, which frees 3.11 eV. The atoms then move, by 3.3 amu^½ Å in mass-weighted distance, and give 1.26 eV to phonons, so the emission peaks at 1.85 eV. Of that relaxation, 0.32 eV is the correction for the cell's size, mostly for the ions' polarisation beyond it. The motion and its forces are only those within the cell. By the forces that set off that motion, the phonons' mean energy is 48 meV, and so the Huang–Rhys factor is 26. That makes the band 0.58 eV wide at half its height in the cold, and 0.68 eV at 300 K. The two states' parabolas cross 0.68 eV up, which is the classical barrier to capture without light. Any error in DD-RSH-CAM's gap passes into these energies.", "In our tests on oxides of Zn, Cd or main-group metals, DD-RSH-CAM's gap was usually wider than the measured one, in nine of them by 0.7 eV on average. So this gap may be too wide, and levels may lie nearer one edge or both than is given.", "The search can miss holes that are trapped on separate anions, and the hybrid was given a further start for them only where its notes say so, on one choice of atoms. So a state with several holes may lie lower than any here, by some tenths of an eV or more, which would move or add levels on the valence band's side.", "This Pb has no valence electron left to give once the defect's charge is 0, so at +2 the further holes are on the host's atoms."]}, "run_times": ["HSE06 single point, with a search for lower states, in our DFT code (72 atoms): 282 s on 8 vCPUs (AMD EPYC).", "HSE06 relaxation, with a search for lower states, in our DFT code (72 atoms): 135 s on 8 vCPUs (AMD EPYC).", "HSE06 band edges of the host in our DFT code (6 atoms): 7 s on 16 vCPUs (AMD EPYC).", "HSE06 relaxation of the host's own cell in our DFT code (6 atoms): 16 s on 8 vCPUs (AMD EPYC).", "HSE06 band edges of the host in our DFT code (6 atoms): 15 s on 8 vCPUs (AMD EPYC).", "HSE06 relaxation, with a search for lower states, in our DFT code, 3 runs (72 atoms): 13 to 33 s each on one H200.", "DD-RSH-CAM single point, with a search for lower states, in our DFT code (72 atoms): 334 s on 8 vCPUs (AMD EPYC).", "DD-RSH-CAM relaxation, with a search for lower states, in our DFT code (72 atoms): 217 s on 8 vCPUs (AMD EPYC).", "DD-RSH-CAM band edges of the host in our DFT code (6 atoms): 11 s on 16 vCPUs (AMD EPYC).", "DD-RSH-CAM relaxation of the host's own cell in our DFT code (6 atoms): 16 s on 8 vCPUs (AMD EPYC).", "DD-RSH-CAM band edges of the host in our DFT code (6 atoms): 15 s on 8 vCPUs (AMD EPYC).", "DD-RSH-CAM relaxation, with a search for lower states, in our DFT code, 3 runs (72 atoms): 21 to 33 s each on one H200.", "DD-RSH-CAM single point, with a search for lower states, in our DFT code (72 atoms): 20 s on one H200.", "HSE06 single point of a reference in our DFT code, 2 runs (1 to 2 atoms): 18 to 22 s each on 8 vCPUs (AMD EPYC).", "r²SCAN single point, with a search for lower states, in our DFT code, 3 runs (72 atoms): 32 to 72 s each on 8 vCPUs (AMD EPYC).", "r²SCAN single point of a reference in our DFT code, 2 runs (1 to 2 atoms): 3 to 4 s each on 8 vCPUs (AMD EPYC)."]}